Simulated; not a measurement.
{"formula": "CaAl2O4", "space_group": "Pnma", "property": "Raman spectrum", "method": {"name": "harmonic modes at Γ, from force constants, Born charges and Raman tensors by perturbation theory in r²SCAN, with Placzek's formula for a powder's areas at 532 nm and 300 K, off resonance", "program": "The DFT code for the Raman tensors for the vibrations, the Born charges and the permittivity for the crystal's structure, with our own scripts for the modes, their symmetries and their areas", "known_error": "In our tests on 40 insulators, half of 110 measured Raman lines were met within 1.4%, and nine in ten within 7%; the line of largest area was the one that is measured strongest in 8 of 10 crystals (whose spectra we took from memory), and no efficiency was set against a measured one."}, "notes": ["Strongest means of largest area. Widths aren't calculated, and a narrow line may stand taller.", "Only a few kinds of bond are examined in naming a mode's motion, so it may also stretch others.", "The remaining notes are on the crystal's structure and ground state.", "The measured crystal that matches it was made under high pressure, and may be only metastable at normal pressure.", "A real form can lie above another if it is made at high pressure or temperature. DFT can also misrank two forms, as r²SCAN puts rutile above anatase, and hcp Co above bcc.", "The gap in r²SCAN is typically 20 to 30% too narrow, by our tests."], "caution": "The crystal's structure or ground state is in some doubt; see the notes after the results.", "values": {"lines_allowed_by_symmetry": 42, "strongest_line_cm-1": 541, "strongest_line_percent_of_area": 19, "strongest_line_efficiency_1e-9_per_cm_per_sr": 5.3, "total_efficiency_1e-9_per_cm_per_sr": 28, "lines": [{"frequency_cm-1": 181, "symmetry": "B1g", "area_percent_of_strongest": "<1", "kinetic_energy_and_motion": "Ca 81%"}, {"frequency_cm-1": 186, "symmetry": "Ag", "area_percent_of_strongest": 24, "kinetic_energy_and_motion": "Ca 41%, Al 32%, O 26%"}, {"frequency_cm-1": 187, "symmetry": "B3g", "area_percent_of_strongest": 12, "kinetic_energy_and_motion": "Ca 93%"}, {"frequency_cm-1": 222, "symmetry": "Ag", "area_percent_of_strongest": 12, "kinetic_energy_and_motion": "Ca 73%, Al 15%"}, {"frequency_cm-1": 227, "symmetry": "B1g", "area_percent_of_strongest": "<1", "kinetic_energy_and_motion": "Al 56%, O 30%"}, {"frequency_cm-1": 240, "symmetry": "B2g", "area_percent_of_strongest": 9, "kinetic_energy_and_motion": "Ca 39%, Al 31%, O 30%"}, {"frequency_cm-1": 257, "symmetry": "B2g", "area_percent_of_strongest": "<1", "kinetic_energy_and_motion": "Ca 61%, O 27%"}, {"frequency_cm-1": 259, "symmetry": "B3g", "area_percent_of_strongest": 2, "kinetic_energy_and_motion": "Al 79%, O 21%"}, {"frequency_cm-1": 268, "symmetry": "B2g", "area_percent_of_strongest": "<1", "kinetic_energy_and_motion": "Ca 42%, O 31%, Al 28%"}, {"frequency_cm-1": 276, "symmetry": "B3g", "area_percent_of_strongest": 4, "kinetic_energy_and_motion": "Al 67%, O 30%"}, {"frequency_cm-1": 298, "symmetry": "Ag", "area_percent_of_strongest": 5, "kinetic_energy_and_motion": "Ca 49%, O 26%, Al 25%"}, {"frequency_cm-1": 302, "symmetry": "B1g", "area_percent_of_strongest": "<1", "kinetic_energy_and_motion": "Al 88%"}, {"frequency_cm-1": 346, "symmetry": "Ag", "area_percent_of_strongest": 12, "kinetic_energy_and_motion": "O 74%, Al 17%"}, {"frequency_cm-1": 367, "symmetry": "B2g", "area_percent_of_strongest": "<1", "kinetic_energy_and_motion": "O 37%, Al 35%, Ca 27%"}, {"frequency_cm-1": 382, "symmetry": "Ag", "area_percent_of_strongest": 7, "kinetic_energy_and_motion": "O 54%, Al 41%"}, {"frequency_cm-1": 384, "symmetry": "B2g", "area_percent_of_strongest": "<1", "kinetic_energy_and_motion": "O 55%, Al 45%"}, {"frequency_cm-1": 399, "symmetry": "B1g", "area_percent_of_strongest": 15, "kinetic_energy_and_motion": "O 84%, Al 16%; stretches Al–O"}, {"frequency_cm-1": 401, "symmetry": "B3g", "area_percent_of_strongest": 9, "kinetic_energy_and_motion": "O 79%, Al 20%; stretches Al–O"}, {"frequency_cm-1": 422, "symmetry": "Ag", "area_percent_of_strongest": 17, "kinetic_energy_and_motion": "Al 76%, O 23%; stretches Al–O"}, {"frequency_cm-1": 426, "symmetry": "B2g", "area_percent_of_strongest": "<1", "kinetic_energy_and_motion": "Al 48%, O 43%"}, {"frequency_cm-1": 441, "symmetry": "B2g", "area_percent_of_strongest": 6, "kinetic_energy_and_motion": "O 85%"}, {"frequency_cm-1": 446, "symmetry": "B3g", "area_percent_of_strongest": 16, "kinetic_energy_and_motion": "O 82%, Al 18%; stretches Al–O"}, {"frequency_cm-1": 448, "symmetry": "Ag", "area_percent_of_strongest": 9, "kinetic_energy_and_motion": "O 80%; stretches Al–O"}, {"frequency_cm-1": 453, "symmetry": "B1g", "area_percent_of_strongest": 4, "kinetic_energy_and_motion": "O 80%, Al 18%; stretches Al–O"}, {"frequency_cm-1": 459, "symmetry": "Ag", "area_percent_of_strongest": 14, "kinetic_energy_and_motion": "O 88%; stretches Al–O"}, {"frequency_cm-1": 481, "symmetry": "B2g", "area_percent_of_strongest": 19, "kinetic_energy_and_motion": "O 73%, Al 25%; stretches Al–O"}, {"frequency_cm-1": 495, "symmetry": "Ag", "area_percent_of_strongest": 11, "kinetic_energy_and_motion": "O 53%, Al 44%; stretches Al–O"}, {"frequency_cm-1": 513, "symmetry": "B1g", "area_percent_of_strongest": 62, "kinetic_energy_and_motion": "O 95%; stretches Al–O"}, {"frequency_cm-1": 523, "symmetry": "B3g", "area_percent_of_strongest": 21, "kinetic_energy_and_motion": "O 95%; stretches Al–O"}, {"frequency_cm-1": 538, "symmetry": "B3g", "area_percent_of_strongest": 10, "kinetic_energy_and_motion": "O 87%; stretches Al–O"}, {"frequency_cm-1": 541, "symmetry": "B2g", "area_percent_of_strongest": 100, "kinetic_energy_and_motion": "Al 74%, O 25%; stretches Al–O"}, {"frequency_cm-1": 544, "symmetry": "B1g", "area_percent_of_strongest": "<1", "kinetic_energy_and_motion": "O 89%; stretches Al–O"}, {"frequency_cm-1": 567, "symmetry": "Ag", "area_percent_of_strongest": 3, "kinetic_energy_and_motion": "O 72%, Al 27%"}, {"frequency_cm-1": 613, "symmetry": "Ag", "area_percent_of_strongest": 40, "kinetic_energy_and_motion": "Al 68%, O 28%; stretches Al–O"}, {"frequency_cm-1": 618, "symmetry": "B2g", "area_percent_of_strongest": 2, "kinetic_energy_and_motion": "O 88%"}, {"frequency_cm-1": 629, "symmetry": "B2g", "area_percent_of_strongest": 8, "kinetic_energy_and_motion": "O 71%, Al 26%"}, {"frequency_cm-1": 643, "symmetry": "Ag", "area_percent_of_strongest": 34, "kinetic_energy_and_motion": "O 88%; stretches Al–O"}, {"frequency_cm-1": 701, "symmetry": "Ag", "area_percent_of_strongest": 20, "kinetic_energy_and_motion": "O 95%"}, {"frequency_cm-1": 707, "symmetry": "B2g", "area_percent_of_strongest": 3, "kinetic_energy_and_motion": "O 76%, Al 21%; stretches Al–O"}, {"frequency_cm-1": 710, "symmetry": "B2g", "area_percent_of_strongest": 7, "kinetic_energy_and_motion": "O 91%"}, {"frequency_cm-1": 732, "symmetry": "Ag", "area_percent_of_strongest": 12, "kinetic_energy_and_motion": "O 82%, Al 16%; stretches Al–O"}, {"frequency_cm-1": 752, "symmetry": "B2g", "area_percent_of_strongest": 7, "kinetic_energy_and_motion": "O 67%, Al 29%; stretches Al–O"}], "optical_modes_by_where_symmetry_allows_them": {"Raman": "14Ag + 7B1g + 14B2g + 7B3g", "infrared": "13B1u + 6B2u + 13B3u", "neither Raman nor infrared": "7Au"}, "mean_electronic_permittivity": 3.34}, "structure": {"cell": {"a": 8.907, "b": 2.867, "c": 10.314}, "sites": [["Ca", "4c", 0.2421, 0.25, 0.1559], ["Al", "4c", 0.0617, 0.25, 0.3891], ["Al", "4c", 0.0814, 0.25, 0.8973], ["O", "4c", 0.0774, 0.25, 0.5719], ["O", "4c", 0.2968, 0.25, 0.8466], ["O", "4c", 0.3857, 0.25, 0.5196], ["O", "4c", 0.4738, 0.25, 0.2845]], "relaxed_in": "r²SCAN", "starting_structure": "a measured one from the Crystallography Open Database"}, "ground_state": {"method": "r²SCAN", "program": "dft", "energy_above_hull_meV_per_atom": 32, "magnetic_order": "none"}, "notes_on_the_results": {"notes": ["In the vibration at 541 cm⁻¹, with the largest move of an atom taken as 0.1 Å, the first-order changes of length include −0.12 to +0.12 Å for Al–O (1.89 to 1.99 Å long, and changing most at 1.89) and −0.04 to +0.04 Å for Ca–O (2.31 to 2.47 Å long, and changing most at 2.31).", "For the three strongest lines, the sites with at least 15% of the kinetic energy are: Al2 (38%), Al1 (37%) and O3 (17%) in the B2g line at 541 cm⁻¹; O1 (67%) and O3 (27%) in the B1g line at 513 cm⁻¹; Al1 (49%) and Al2 (19%) in the Ag line at 613 cm⁻¹. An element's sites are numbered in the structure's order.", "A separate calculation of its harmonic spectrum, by frozen waves, found no imaginary mode at its own wavevectors.", "The structure was relaxed with older ones. The vibrations, the Born charges and the permittivity have the older ones too.", "The remaining notes are on the crystal's structure and ground state.", "The crystal lies 32 meV per atom above another structure of this formula, one from the Materials Project in space group P2_1/m."]}, "run_times": {"this_property": ["r²SCAN DFPT Γ-point phonons, permittivity and Born charges with their ground state (28 atoms, 40 k-points, further k-points of its own for the field's response): 51 s on 16 vCPUs (AMD EPYC).", "r²SCAN DFPT Raman tensors and χ⁽²⁾ with their ground state (28 atoms, 24 k-points, further k-points of its own for the field's response): 1.7 min on 16 vCPUs (Intel Xeon).", "Together these used 41 vCPU-minutes."]}}